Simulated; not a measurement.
{"formula": "Rb2Se2", "space_group": "P-62m", "property": "point defect", "of": {"defect": "I on Se's site", "site": ["Se", "4h", "1/3", "2/3", 0.1969]}, "method": {"name": "r²SCAN+rVV10 supercell at one k-point, searched from several starting structures in PBEsol, corrected for its size, and set against HSE06's band edges", "program": "VASP 6.6.1, with our DFT code for the band edges and the permittivity, and pydefect 0.10.1 for the correction", "known_error": "Twenty donors' levels were 0.15 eV from measured ones on average, but the seven deeper than 0.1 eV were 0.4 off and the worst 1.4, and localised holes were up to 0.8 eV too deep; formation energies were 0.5 eV off for Schottky and Frenkel pairs, nearly all in halides, and a like calculation of neutral oxygen vacancies was 0.8 eV off."}, "notes": ["Charges from +1 to −1 were calculated, in a supercell of 48 atoms whose images lie 11.1 Å apart. There, at one mean-value k-point, away from Γ, VASP relaxed twelve defect structures with PBEsol, and then, with r²SCAN+rVV10, the best at each charge that the defect held. A relaxation stops, often at its first step in the second functional, once it is predicted to gain under 4 meV more in the first or 8 meV in the second, and that gain is counted. One that runs out of steps may have up to 50 meV left. The size correction (after Kumagai and Oba) uses a static permittivity of 4.7 to 6.8 by axis.", "Only the nearest neighbours are listed, so longer bonds may be left out.", "The remaining notes are on the crystal's structure and ground state.", "A real form can lie above another if it is made at high pressure or temperature. DFT can also misrank two forms, as r²SCAN puts rutile above anatase, and hcp Co above bcc.", "The gap in r²SCAN+rVV10 is typically 20 to 30% too narrow, by our tests."], "caution": "Some of these results are doubtful; see the notes after them.", "structure": {"cell": {"a": 9.272, "c": 6.145}, "sites": [["Rb", "3f", 0.3134, 0, 0], ["Rb", "3g", 0.6479, 0, 0.5], ["Se", "2e", 0, 0, 0.3045], ["Se", "4h", "1/3", "2/3", 0.1969]], "relaxed_in": "r²SCAN+rVV10", "starting_structure": "a calculated one from the Materials Project"}, "values": {"host_band_gap_eV": 1.87, "stable_charges": [0, -1], "further_charges_may_be_stable": true, "transition_levels": [{"charges": "0/-1", "above_valence_band_eV": 1.07, "below_conduction_band_eV": 0.8, "kind": "hole localised at the defect"}], "formation_energy_with_fermi_level_at_valence_band_top_eV": {"+1": 0.63, "0": 0.62, "-1": 1.7}, "formation_energy_with_fermi_level_in_mid_gap_eV": 0.62, "growth_for_these_energies": {"favours_the_defect": "most", "chemical_potentials_from_elements_at_0_K_eV": {"I": -1.63, "Se": -0.42}, "in_equilibrium_with": ["solid RbI from the Materials Project"]}, "unpaired_electrons": {"0": 1, "-1": 0}}, "ground_state": {"method": "r²SCAN+rVV10", "program": "our DFT code", "energy_above_hull_meV_per_atom": 14, "magnetic_order": "none"}, "notes_on_the_results": {"notes": ["Aligned by the mean electrostatic potential, HSE06's valence-band top lies 0.35 eV below r²SCAN+rVV10's, and its conduction-band bottom 0.36 eV above r²SCAN+rVV10's, whose gap is 1.17 eV with the supercell's settings. Unless it is said below, a deep level stays put while those edges move, so its depth changes by that edge's shift.", "At the level (0/−1) the hole is localised on a pair of Se that were 2.84 Å apart. Its energy is taken from the orbital that it empties, in the distorted cell with that orbital filled, since r²SCAN would spread it out, and moves with the valence-band top from r²SCAN to HSE06. In our tests holes that spread this far over their neighbours came out 0.2 to 0.3 eV too deep in a cell of the usual size. It isn't known whether the defect can turn positive, since no starting structure put a second hole into the first one's distortion.", "At a charge of −1, it has 2 Se at 3.46 Å and 6 Rb at 3.53 to 3.56 Å, where Se had 1 Se at 2.42 Å and 6 Rb at 3.41 to 3.54 Å, and lies 0.3 Å off the site, and 2 Se atoms have moved 0.6 to 0.7 Å away from the defect's site. At a charge of 0 the defect has the localised hole. It is shared by two Se, which close from 2.84 to 2.65 Å and hold 31% and 26% of its orbital.", "At a charge of +1 it or the atoms near it can rearrange, but the best such structure that was found misses being stable by 0.01 eV where it comes nearest: it has 6 Rb at 3.50 to 3.60 Å and 2 Se at 3.60 to 3.73 Å, where Se had 2 Se at 2.42 to 3.73 Å and 6 Rb at 3.41 to 3.54 Å, and 2 Se atoms have moved 0.9 to 1.2 Å off their sites.", "The following capture's numbers are only for information, and aren't settled, since the carrier is loosely trapped, and in GaN such a one's emission came out 0.8 eV too low. At a charge of 0 the defect can capture an electron from the conduction-band bottom, which frees 0.80 eV. The atoms then move, by 4.4 amu^½ Å in mass-weighted distance, and give 0.66 eV to phonons, so the emission peaks at 0.14 eV. Of that relaxation, 0.32 eV is the correction for the cell's size, mostly for the ions' polarisation beyond it. The motion and its forces are only those within the cell. By the forces that set off that motion, the phonons' mean energy is 15 meV, and so the Huang–Rhys factor is 43. That makes the band 0.24 eV wide at half its height in the cold, and 0.44 eV at 300 K. The two states' parabolas cross 0.01 eV up, which is the classical barrier to capture without light. Any error in HSE06's gap passes into these energies.", "It didn't settle on every site, so a lower one may have been missed.", "By this method a hole also traps itself in the perfect crystal, by 0.23 eV, so no more than the rest of its depth binds it to the defect.", "I₂ is taken as no richer than at 1000 K and 1 bar, and all else is at 0 K. With the Fermi level less than 0.18 eV below the conduction-band bottom its energy is below zero, so it would form until it had pushed the Fermi level back.", "The remaining notes are on the crystal's structure and ground state.", "The crystal lies 14 meV per atom above another structure of this formula, one built by analogy with a form of RbTe, in space group Pbam."]}, "run_times": {"this_property": ["Our DFT code, r²SCAN single point, 2 runs (12 atoms): 17 s (36 k-points) and 27 s (96 k-points) on 4 vCPUs (AMD EPYC).", "Our DFT code, r²SCAN single point with band energies (12 atoms, 36 k-points, bands at 44 k-points): 20 s on 16 vCPUs (AMD EPYC).", "Our DFT code, r²SCAN single point with band energies, 2 runs (12 atoms, 36 k-points): 22 s (bands at 6 k-points) and 25 s (bands at 12 k-points) on 4 vCPUs (AMD EPYC).", "Our DFT code, HSE06 single point with band energies (12 atoms, 45 k-points, bands at 1 k-point): 81 s on 16 vCPUs (AMD EPYC).", "Our DFT code, r²SCAN single point with band energies (12 atoms, 80 k-points, bands at 4 k-points): 17 s on 4 vCPUs (AMD EPYC).", "Our DFT code, r²SCAN DFPT Γ-point phonons, permittivity and Born charges with their ground state (12 atoms, 45 k-points, further k-points of its own for the field's response): 79 s on 16 vCPUs (AMD EPYC).", "pydefect, finite-size charge corrections, 27 runs: 2 to 4 s each on 4 vCPUs (AMD EPYC), summing to 78 s.", "Its runs, timed or not, include those on the perfect crystal, and any on an element, but not those behind its hull of competing phases."]}}